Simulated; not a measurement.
{"formula": "Ni4As3SeS4", "space_group": "R3", "property": "plasma frequency and Fermi velocity", "method": {"name": "r²SCAN", "program": "The DFT code and BoltzTraP2 26.3.1", "known_error": "In our tests on 28 metals, its plasma frequencies missed the measured ones by 13% in the median and were mostly too high, most of all in the magnets Fe and FeSn, at 1.7 and 2.6 times the measured."}, "notes": ["BoltzTraP2 interpolated the bands from 516 irreducible k-points. The sums over the Fermi surface are at 300 K, without spin–orbit coupling, averaged over magnetic domains. The plasma frequency is Drude's, unscreened. All electrons are taken to have one mean free path λ, which isn't calculated. Correlations that make electrons heavier are left out.", "These are the figures of the magnetic order that is given, and can change much with that order.", "The remaining notes are on the crystal's structure and ground state.", "r²SCAN can give a metal moments that are too large, or that the real one lacks, and can choose the wrong order."], "caution": "The crystal's structure or ground state is in some doubt; see the notes after the results.", "structure": {"cell": {"a": 8.118, "c": 9.862}, "sites": [["Ni", "3a", 0, 0, 0], ["Ni", "9b", 0.0087, 0.509, 0.995], ["As", "9b", 0.0124, 0.2547, 0.8686], ["Se", "3a", 0, 0, 0.6091], ["S", "3a", 0, 0, 0.3806], ["S", "9b", 0.0931, 0.6815, 0.7907]], "relaxed_in": "r²SCAN", "starting_structure": "a calculated one, made by putting other elements into a structure from the Materials Project or the Crystallography Open Database and relaxing it with the learned potential PET-OMat"}, "values": {"plasma_frequency_eV": 1.8, "rms_fermi_velocity_1e5_m_per_s": 2.52, "resistivity_times_mean_free_path_1e-16_ohm_m2": 41.4, "lowest_plasma_frequency_eV": 1.67, "highest_plasma_frequency_eV": 2.02, "resistivity_times_mean_free_path_along_best_axis_1e-16_ohm_m2": 34.5, "resistivity_times_mean_free_path_along_worst_axis_1e-16_ohm_m2": 46.1, "spin_polarisation_of_current_percent": -4}, "ground_state": {"method": "r²SCAN", "program": "dft", "energy_above_hull_meV_per_atom": 29, "magnetic_order": "ferrimagnetic", "kind_of_order_is_decided_in_this_method": false}, "notes_on_the_results": {"notes": ["The plasma frequency is 1.67 eV in the ab plane and 2.02 along c, with a root mean square of 1.80.", "The resistivity times λ is 46.1 × 10⁻¹⁶ Ω m² in the ab plane and 34.5 along c, with a harmonic mean of 41.4.", "The mean plasma frequency is 1.24 eV for the majority spin and 1.30 eV for the minority spin, which add in squares. In these sums the two spins have 0.09 and 0.21 states per eV and atom, with root-mean-square velocities of 3.19 and 2.17 × 10⁵ m/s. With one relaxation time, the current's spin polarisation is 4%, in favour of the minority spin.", "The remaining notes are on the crystal's structure and ground state.", "The magnetic order is undecided, since most of the net moment is that of Ni spins, alone or in chains or layers, on which the other spins' couplings largely cancel, and no order was obtained that differs only in that these alternate.", "A non-collinear magnetic order, of which none was calculated, is likely to be lower.", "In its magnetic order, a distortion strains the crystal by up to 0.3%, which is averaged out in the structure that is given."]}, "run_times": {"this_property": ["r²SCAN single point with band energies, 3 runs (12 atoms, 432 k-points, spin-polarised): from 74 s (bands at 196 k-points) to 98 s (bands at 320 k-points) on 16 vCPUs (AMD EPYC), summing to 4.4 min.", "BoltzTraP2, band interpolation and Boltzmann transport, 2 runs (12 atoms, 8 bands): 4 s (196 irreducible k-points) and 5 s (516 irreducible k-points) on 4 vCPUs (AMD EPYC).", "Together these used 71 vCPU-minutes."]}}